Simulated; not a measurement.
{"formula": "Na4Sc3RuO8", "space_group": "R-3m", "property": "magnetic ground state among collinear orders", "method": {"name": "r²SCAN", "program": "dft", "known_error": "On insulators without a U in our tests, it told rightly whether a magnet has a net moment or is an antiferromagnet in 124 of 135, missed measured ordered moments by 0.4 μB on average, and gave an order to 9 of 22 that really have none. Its competing phases and elements may have used any of our builds. Put on one zero, their energies agreed within 0.13 meV per atom in nine of ten, but about one magnetic run in fifty ended in another state."}, "notes": ["The moments are spins alone, and a site's is that within a sphere whose radius is about 0.4 of its atom's shortest bond. That holds only a third to three quarters of a 4d or 5d ion's spin."], "caution": "Some of these results are doubtful; see the notes after them.", "values": {"magnetic_order": "antiferromagnetic", "kind_of_order_is_decided_in_this_method": true, "net_moment_μB_per_formula_unit": 0.0, "site_moments_μB": {"Ru": [0.66, -0.66]}, "list_of_orders": [{"order": "the ground state's order (spins opposed in 2/3 of the Ru–Ru pairs at 6.24 Å and 2/3 at 6.49 Å)", "energy_meV_per_magnetic_atom": -1.0}, {"order": "spins opposed in 2/3 of the Ru–Ru pairs at 6.24 Å and 1/3 at 6.49 Å", "energy_meV_per_magnetic_atom": -1.0}, {"order": "spins opposed in none of the Ru–Ru pairs at 6.24 Å and all at 6.49 Å", "energy_meV_per_magnetic_atom": -0.2}, {"order": "parallel spins", "energy_meV_per_magnetic_atom": 0}]}, "structure": {"cell": {"a": 6.239, "c": 16.195}, "sites": [["Na", "3a", 0, 0, 0], ["Na", "9e", 0.5, 0, 0], ["Sc", "9d", 0.5, 0, 0.5], ["Ru", "3b", 0, 0, 0.5], ["O", "6c", 0, 0, 0.2345], ["O", "18h", 0.1664, 0.8336, 0.5698]], "relaxed_in": "r²SCAN", "starting_structure": "a calculated one from the Alexandria database"}, "ground_state": {"method": "r²SCAN", "program": "dft", "energy_above_hull_meV_per_atom": 27}, "notes_on_the_results": {"notes": ["By their coarse meshes of k-points, the list's energies can be several meV off.", "Spins are opposed in 2/3 of the Ru–Ru pairs at 6.24 Å and in 2/3 at 6.49 Å. The spins form alternating (012) layers, 4.5 Å apart. With its spins parallel, the net moment is 1.00 μB per formula unit, which counts the spin outside the spheres too.", "This is the lowest state found from five collinear starts. The list's distances and energies, per Ru, are from rougher runs with fewer k-points, on the structure relaxed from parallel spins. With the full k-points, and relaxed only where that promised a gain, this state lies 1.0 meV per Ru below parallel spins. Relaxing this order promised next to no gain, so its structure is the one to which the parallel start relaxed. The list leaves out the state without moments, which lies at +307.", "Without a U, the gap in r²SCAN of a compound with moments on an open d shell can be several times too narrow.", "The ground state leaves out spin–orbit coupling, which is strong on Ru, and can change or remove the moments, and with them the order and any gap."]}}